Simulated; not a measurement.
{"formula": "In3Ga8Sn3", "space_group": "Immm", "property": "electric field gradients and quadrupole couplings", "method": {"name": "r²SCAN", "program": "dft", "known_error": "In our tests on 74 crystals, 83 quadrupole couplings of various elements lay typically 10% from the measured ones, and within 25% four times in five, though small ones can be far off."}, "notes": ["The gradients are for atoms at rest. Vzz is the tensor's principal value of largest size. A coupling is the size of eQVzz/h, for the isotope's tabulated quadrupole moment Q (Stone, IAEA, INDC(NDS)-0833, 2021). A site's number counts its element's sites in the structure's order.", "Spin–orbit coupling is left out, which can move the gradients at and beside In and Sn. In our tests it moved some heavy elements' by next to nothing, and Bi's in Bi₂Se₃ by over half.", "The remaining notes are on the crystal's structure and ground state.", "r²SCAN puts grey tin, the reference for Sn, about 0.1 eV per atom too far below white tin, the metal (against the real difference in Mehl et al., arXiv:2010.07168). So a metal's formation energy can be about 0.1 eV too high for each Sn atom, as our fit to measured intermetallics also finds, with a wide scatter. That changes its energy above the hull only where elemental Sn is a competing phase."], "caution": "Some of these results are doubtful; see the notes after them.", "values": {"sites": {"In1": {"Vzz_1e21_V_per_m2": 1.9, "asymmetry": 0.34, "isotope": "115In", "quadrupole_coupling_size_MHz": 35.4, "highest_NQR_line_MHz": 5.84}, "In2": {"Vzz_1e21_V_per_m2": 5.52, "asymmetry": 0.16, "isotope": "115In", "quadrupole_coupling_size_MHz": 103, "highest_NQR_line_MHz": 17.1}, "Ga1": {"Vzz_1e21_V_per_m2": 3.22, "asymmetry": 0.23, "Vzz_axis": "at 73° to its shortest bond (to Ga)", "isotope": "69Ga", "quadrupole_coupling_size_MHz": 13.3, "highest_NQR_line_MHz": 6.72}, "Ga2": {"Vzz_1e21_V_per_m2": -4.1, "asymmetry": 0.78, "Vzz_axis": "at 15° to its shortest bond (to Ga)", "isotope": "69Ga", "quadrupole_coupling_size_MHz": 16.9, "highest_NQR_line_MHz": 9.29}, "Sn1": {"Vzz_1e21_V_per_m2": 10.3, "asymmetry": 0.01}, "Sn2": {"Vzz_1e21_V_per_m2": -2.87, "asymmetry": 0.87}}}, "structure": {"cell": {"a": 4.305, "b": 11.414, "c": 12.811}, "sites": [["In", "2a", 0, 0, 0], ["In", "4i", 0, 0, 0.3139], ["Ga", "8l", 0, 0.2488, 0.1607], ["Ga", "8l", 0, 0.3891, 0.326], ["Sn", "2d", 0.5, 0, 0.5], ["Sn", "4h", 0, 0.219, 0.5]], "relaxed_in": "r²SCAN", "starting_structure": "a calculated one from the Alexandria database"}, "ground_state": {"method": "r²SCAN", "program": "dft", "energy_above_hull_meV_per_atom": 117, "magnetic_order": "none"}, "notes_on_the_results": {"notes": ["By Löwdin's projections, Ga1's p orbital along the axis of Vzz holds 0.58 electrons, and the two across it 0.62 each on average; Ga2's p orbital along the axis of Vzz holds 0.73 electrons, and the two across it 0.68 each on average. These counts move charge from anions to cations, so they compare only between sites with like neighbours, and to about 0.03 electron. In our tests an imbalance of under 0.2 electron followed the gradient poorly.", "At In1, In2, Sn1 and Sn2, a coarser mesh of k-points may change the gradient by up to a quarter, or by 0.04 × 10²¹ V/m² where it is small.", "Where the asymmetry is near 1, Vzz's sign and axis say little."]}, "run_times": {"this_property": ["r²SCAN single point with electric field gradients, 2 runs (14 atoms): 15 s (288 k-points) and 26 s (640 k-points) on 16 vCPUs (Intel Xeon).", "r²SCAN single point (14 atoms, 288 k-points): 25 s on 16 vCPUs (Intel Xeon).", "Together these used 18 vCPU-minutes."]}}